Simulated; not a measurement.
{"formula": "Rb3PbSn2Cl9", "space_group": "P-3m1", "property": "relaxed structure and formation energy", "method": {"name": "r²SCAN+rVV10", "program": "dft"}, "notes": ["A learned potential took the relaxation's first steps, and DFT finished it. No distortion of lower symmetry was looked for, except any that an order of spins or orbitals brings, so the crystal may be unstable against one.", "The values with spin–orbit coupling rest on a further run, with no atom moved. All the others leave it out. In our tests on four compounds of Pb, formation energies lay 0.12 eV per atom below measured enthalpies on average without the coupling, and 0.03 below with it.", "The hull is built from a list of measured and predicted phases of these elements, in the same method. Most of those were relaxed by a learned potential and then loosely by DFT, which in a few left the potential's cell as it was.", "Without spin–orbit coupling, which lowers free atoms of Tl, Pb, Bi and Po, the cohesive energy is too high.", "A label such as Rb1 counts that element's sites, in the structure's order.", "The formation energy is relative to bcc Rb, fcc Pb, grey Sn and Cl₂ molecules.", "Our list of phases has no other structure of this formula, so none was compared.", "Without spin–orbit coupling, the gap in r²SCAN+rVV10 of a compound of Pb, Bi or Po can be far wider than the real one, as it is in PbTe and Bi₂Te₃.", "With spin–orbit coupling a gap in r²SCAN+rVV10 is usually too narrow, so it needn't be nearer the real one than the gap without."], "values": {"formation_energy_eV_per_atom": -1.655, "energy_above_hull_meV_per_atom": 80, "cohesive_energy_eV_per_atom": 3.28, "band_gap_eV": 1.32, "gap_is_direct": true, "least_direct_gap_eV": 1.32, "density_g_per_cm3": 3.31, "volume_Å3_per_atom": 34.17, "magnetic_order": "none", "formation_energy_with_spin_orbit_eV_per_atom": -1.632, "band_gap_with_spin_orbit_eV": 0.63, "least_direct_gap_with_spin_orbit_eV": 0.63, "dimensions_of_bonding": 3, "is_polar": false, "nearest_neighbours_Å": {"Sn–Cl": 2.72, "Pb–Cl": 2.82, "Rb–Cl": 3.55}, "neighbours": {"Rb1": "12 Cl (6 at 3.84 and 6 at 3.88 Å) [RbCl₁₂ cuboctahedron]", "Rb2": "9 Cl (3 at 3.55 and 6 at 3.90 Å) [3 more Cl at 4.53 Å]", "Pb": "6 Cl at 2.82 Å [PbCl₆ octahedron, angles 85 to 95°]", "Sn": "6 Cl (3 at 2.72 and 3 at 2.79 Å) [SnCl₆ octahedron]", "Cl1": "2 Sn at 2.79 Å (180° apart) and 4 Rb (2 at 3.55 and 2 at 3.88 Å)", "Cl2": "1 Sn at 2.72 Å, 1 Pb at 2.82 Å (Sn–Cl–Pb 174°) and 3 Rb (1 at 3.84 and 2 at 3.90 Å)"}, "lowest_mixture_of_other_formulas": [{"formula": "RbSnCl3", "space_group": "P2_1/c", "share_of_atoms": 0.583, "formation_energy_eV_per_atom": -1.691, "structure_is_by_analogy": true}, {"formula": "RbPb2Cl5", "space_group": "P2_1/c", "share_of_atoms": 0.267, "formation_energy_eV_per_atom": -1.698, "structure_is_by_analogy": true}, {"formula": "Rb3SnCl5", "space_group": "Pnma", "share_of_atoms": 0.15, "formation_energy_eV_per_atom": -1.968, "structure_is_by_analogy": true}], "energy_above_that_mixture_meV_per_atom": 80}, "structure": {"cell": {"a": 7.767, "c": 9.809}, "sites": [["Rb", "1a", 0, 0, 0], ["Rb", "2d", "1/3", "2/3", 0.2811], ["Pb", "1b", 0, 0, 0.5], ["Sn", "2d", "1/3", "2/3", 0.831], ["Cl", "3e", 0.5, 0, 0], ["Cl", "6i", 0.1637, 0.8363, 0.6796]], "relaxed_in": "r²SCAN+rVV10", "before_relaxation": {"source": "a calculated one from the Alexandria database", "space_group": "P-3m1", "cell": {"a": 7.931, "c": 9.901}, "sites": [["Rb", "1a", 0, 0, 0], ["Rb", "2d", "1/3", "2/3", 0.2805], ["Pb", "1b", 0, 0, 0.5], ["Sn", "2d", "1/3", "2/3", 0.8297], ["Cl", "3e", 0.5, 0, 0], ["Cl", "6i", 0.1645, 0.8355, 0.6779]]}}, "notes_on_the_results": {"notes": ["Through its 6 Cl, Pb shares corners with 6 Sn. Through its 6 Cl, Sn shares corners with 3 Pb and 3 Sn (Sn–Cl–Sn 180°). That count leaves out Rb.", "No moments survive from a start with parallel spins.", "The band gap is direct, at A."], "on_the_method": {"known_error": "On compounds with a large volume per atom in our tests, it missed measured formation enthalpies by 0.06 eV per atom and volumes by 1.7% on average. Its competing phases and elements may have used any of our builds. Put on one zero, their energies agreed within 0.13 meV per atom in nine of ten, but about one magnetic run in fifty ended in another state."}}, "run_times": {"relaxation_and_ground_state": ["The learned potential PET-MAD, first guess at the structure, which DFT may not use (15 atoms): 17 s on 4 vCPUs (Intel Xeon).", "r²SCAN+rVV10 single point, 2 runs (15 atoms, 18 k-points): 18 s and 20 s (spin-polarised) on 4 vCPUs (Intel Xeon).", "r²SCAN+rVV10 relaxation (15 atoms, 18 k-points, 7 steps): 48 s on 4 vCPUs (Intel Xeon).", "r²SCAN+rVV10 relaxation (15 atoms, 100 k-points, 3 steps): 14 s on 16 vCPUs (Intel Xeon).", "r²SCAN+rVV10 single point with band energies (15 atoms, 18 k-points, bands at 44 k-points): 10 s on 16 vCPUs (Intel Xeon).", "r²SCAN+rVV10 single point with band energies (15 atoms, 18 k-points, bands at 11 k-points): 18 s on 4 vCPUs (Intel Xeon).", "r²SCAN+rVV10+SOC single point with band energies, 2 runs (15 atoms, 18 k-points): 10 s (bands at 7 k-points) and 19 s (with a search for the band edges over many further k-points) on 16 vCPUs.", "Together these used 22 vCPU-minutes."]}}